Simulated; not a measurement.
{"formula": "HgIn2Te4", "space_group": "I-4", "property": "refractive index and optical absorption", "method": {"name": "r²SCAN with spin–orbit coupling, by independent particles, with the shift that would give HSE06's gap without the coupling, and without excitons, local fields or phonons", "program": "dft", "known_error": "In our tests it missed 15 measured gaps of compounds of Tl, Pb or Bi by 0.4 eV on average, mostly too low, and eight refractive indices were 4% too high."}, "notes": ["Each transition is smeared by 0.1 eV, which limits how well an onset is placed.", "The onsets share the error of HSE06's gap. In our tests on 150 semiconductors to which it gave 1 to 4 eV, HSE06 missed the measured gap by 0.3 eV on average, and was up to about 1 eV too narrow in ionic ones.", "The remaining notes are on the crystal's structure and ground state.", "Without spin–orbit coupling, a narrow gap in r²SCAN+rVV10 of a compound of Sb, Te, Hg or Tl can be too wide as well as too narrow.", "With spin–orbit coupling a gap in r²SCAN+rVV10 is usually too narrow, so it needn't be nearer the real one than the gap without."], "caution": "Some of these results are doubtful; see the notes after them.", "structure": {"cell": {"a": 6.284, "c": 12.457}, "sites": [["Hg", "2a", 0, 0, 0], ["In", "2b", 0, 0, 0.5], ["In", "2c", 0, 0.5, 0.25], ["Te", "8g", 0.2221, 0.2732, 0.6383]], "relaxed_in": "r²SCAN+rVV10", "starting_structure": "a measured one from the Crystallography Open Database"}, "values": {"refractive_index_at_long_wavelengths": 3.1, "electronic_permittivity": 9.63, "refractive_index_at_589_nm": 3.97, "refractive_index_at_589_nm_by_polarisation": {"across c": 3.94, "along c": 4.03}, "birefringence_at_long_wavelengths": 0.031, "birefringence_at_589_nm": 0.087, "abbe_number": null, "onset_of_direct_absorption_at_1_per_μm_eV": 1.21, "onset_above_band_gap_eV": 0.17, "onset_of_direct_absorption_at_10_per_μm_eV": 2.12, "direct_absorption_at_589_nm_per_μm": 8.8, "efficiency_of_an_ideal_solar_cell_0.5_μm_thick_by_direct_absorption_percent": 27.7}, "measured": ["Measured on HgIn2Te4 (defect stannite, I-42m): electronic permittivity 8.57 (single crystal, in the basal plane, 300 K, infrared reflectivity).", "Measured on HgIn2Te4 (defect stannite, I-42m): electronic permittivity 8.53 (single crystal, along c, 300 K, infrared reflectivity)."], "ground_state": {"method": "r²SCAN+rVV10", "program": "dft", "energy_above_hull_meV_per_atom": 0, "magnetic_order": "none"}, "notes_on_the_results": {"notes": ["Every transition is moved up by 0.31 eV, which without the coupling would make the least direct gap 1.30 eV, as in HSE06. The coupling narrows r²SCAN's least direct gap by 0.27 eV, to 0.73 eV, which the shift makes 1.04 eV. It narrows r²SCAN's band gap by 0.27 eV, and the same change turns the 1.30 eV in HSE06 into 1.04 eV.", "Some polarisation reaches 1 per μm at 1.17 eV, and at 1.31 eV all of them do, a spread of 0.14 eV. By axis, it is first reached at 1.17 eV across c and 1.31 eV along c.", "Up to 8 eV, the mean ε₂, smoothed, has peaks of 10 at 3.0 eV and 12 at 4.0 eV.", "Light of 589 nm lies above the direct gap, so the index there is the real part of a complex one, which we haven't tested and which can change fast with the wavelength. The mean index rises by 0.1503 from 656 to 486 nm, for an Abbe number of 19.8, which doesn't count, since the crystal absorbs at or near those wavelengths.", "Sunlight (AM1.5G) offers 46.2 mA/cm² above the band gap of 1.04 eV, of which a film 500 nm thick on a mirror, with no reflection at its front, absorbs 40.5. With only the radiative loss of a perfect absorber with that gap, a film's efficiency would be 27.7%.", "Without the coupling, by the same functional and shift, absorption would reach 1 per μm at 1.42 eV, which is 0.12 eV above its band gap of 1.30 eV; the spread between polarisations would be 0.16 eV; at 589 nm the absorption would be 6.3 per μm and the index 3.70; a film's efficiency would be 30.2%."]}, "run_times": {"this_property": ["r²SCAN single point, 2 runs (7 atoms): 13 s (36 k-points) and 23 s (144 k-points) on 4 vCPUs (AMD EPYC).", "r²SCAN single point with band energies, 2 runs (7 atoms, 5×5×5 k-mesh): 10 s (bands at 3 k-points) and 47 s (bands at 80 k-points) on 4 vCPUs (AMD EPYC).", "HSE06 single point with band energies (7 atoms, 75 k-points, bands at 2 k-points): 32 s on 16 vCPUs (AMD EPYC).", "r²SCAN+SOC single point with band energies (7 atoms, 75 k-points, with a search for the band edges over many further k-points): 23 s on 16 vCPUs (AMD EPYC).", "r²SCAN+SOC single point with independent-particle optics (7 atoms, 5×5×5 k-mesh, 15×15×15 k-mesh for the optics, 86 empty bands): 35 min on 16 vCPUs (AMD EPYC).", "r²SCAN single point with independent-particle optics (7 atoms, 5×5×5 k-mesh, 15×15×15 k-mesh for the optics, 43 empty bands): 3.5 min on 16 vCPUs (AMD EPYC).", "r²SCAN single point with independent-particle optics (7 atoms, 128 k-points, 43 empty bands): 2.8 min on 4 vCPUs (AMD EPYC).", "Together these used 11 vCPU-hours."]}}